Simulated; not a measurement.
{"formula": "GeSb2Te4", "space_group": "R3m", "property": "point defect", "of": {"defect": "interstitial Sb"}, "method": {"name": "HSE06 supercell at one k-point, with the atoms held where r²SCAN+rVV10 left them after a search in PBEsol, and corrected for its size", "program": "VASP 6.6.1, with our DFT code for the band gap and the permittivities, our DFT code for the step to the valence-band top, and pydefect 0.10.1 for the correction", "known_error": "This sort of defect wasn't checked systematically, but donors' levels deeper than 0.1 eV were 0.3 eV from measured ones on average, and anion vacancies' 0.5 eV. Any check of this hybrid's levels against measurement, here or in the notes, used r²SCAN's step from the supercell's highest filled level to the valence-band top. None was repeated with the hybrid's own step, which is used here. That step is calculated in our DFT code, and is taken to be the same in VASP. At its one k-point the perfect supercell has relaxed to a structure that differs by 0.05 Å (root mean square) from the crystal's own cell. The band edges are that cell's, and the supercell's may differ, so the levels' places in the gap are less sure."}, "notes": ["Only its likeliest places were calculated, so a lower one may have been missed. Only the nearest neighbours are listed, so longer bonds may be left out.", "The remaining notes are on the crystal's structure and ground state.", "Without spin–orbit coupling, a narrow gap in r²SCAN+rVV10 of a compound of Sb, Te, Hg or Tl can be too wide as well as too narrow.", "With spin–orbit coupling a gap in r²SCAN+rVV10 is usually too narrow, so it needn't be nearer the real one than the gap without."], "caution": "Some of these results are doubtful; see the notes after them.", "values": {"host_band_gap_eV": 0.4, "stable_charges": null, "transition_levels": [{"charges": "+3/+1", "above_valence_band_eV": 0.25, "below_conduction_band_eV": 0.15}, {"charges": "+1/0", "above_valence_band_eV": null, "below_conduction_band_eV": null}]}, "structure": {"cell": {"a": 4.243, "c": 41.948}, "sites": [["Ge", "3a", 0, 0, 0], ["Sb", "3a", 0, 0, 0.1452], ["Sb", "3a", 0, 0, 0.5739], ["Te", "3a", 0, 0, 0.2821], ["Te", "3a", 0, 0, 0.4379], ["Te", "3a", 0, 0, 0.7], ["Te", "3a", 0, 0, 0.8603]], "relaxed_in": "r²SCAN+rVV10", "starting_structure": "a calculated one from the Materials Project"}, "ground_state": {"method": "r²SCAN+rVV10", "program": "our DFT code", "energy_above_hull_meV_per_atom": 15, "magnetic_order": "none"}, "notes_on_the_results": {"notes": ["Charges from +3 to +1 were calculated, in a supercell of 49 atoms whose images lie 11.2 Å apart. There, at one mean-value k-point, away from Γ, VASP relaxed 27 defect structures with PBEsol, and then, with r²SCAN+rVV10, the best at each charge that the defect held. A relaxation stops, often at its first step in the second functional, once it is predicted to gain under 4 meV more in the first or 8 meV in the second, and that gain is counted. One that runs out of steps may have up to 50 meV left. The size correction (after Kumagai and Oba) uses a static permittivity of 34 to 156 by axis, from our DFT code's perturbation theory with r²SCAN. That functional gives this crystal a direct gap of only 0.25 eV, so the permittivity is a rough one, from a coarse k-mesh that avoids the points of high symmetry.", "VASP then ran HSE06 on six of the defect's structures and on the perfect cell, with the atoms held. Those are the states that were stable in r²SCAN or might become so, and the hybrid hasn't tested any other charge. The valence-band top is the perfect cell's highest level, moved by HSE06's own step from its k-point to the true top, and the gap of 0.4 eV is HSE06's by our DFT code. Spin–orbit coupling is left out, and may narrow that gap by up to a few tenths of an eV. The step from the perfect cell's highest filled level to the valence-band top is 0.39 eV, by two HSE06 runs in our DFT code on r²SCAN+rVV10's structures: the perfect supercell at its one k-point, and the crystal's own cell on a k-mesh. Having only one k-point shifts that level, usually downwards through the exact exchange, and counting the step from it cancels that error.", "The study in r²SCAN has these doubts. No charge more negative than +1 was calculated. The defect may rearrange again to take more carriers, so which of those are stable isn't known. The hybrid ran only on its structures, so a level beside a charge of 0 isn't settled here either.", "As the Fermi level rises through the gap, the defect's charge seems to go from +3 to +1, then 0. (+3/+1) lies 0.25 eV above the valence-band top and 0.15 eV below the conduction-band bottom. It takes more than one electron at once (negative U), and there the charge +2 lies 0.13 eV higher. (+1/0) is shallow: no supercell had that charge, and a hydrogen-like model with a calculated band mass of 0.61 free-electron masses binds it by under 0.01 eV. No negative state was found to be stable in the gap.", "At a charge of +3, it has 6 Te at 3.02 to 3.15 Å and 1 Ge at 3.20 Å, and one Ge atom has moved 2.9 Å away from it. At a charge of +1, it has 1 Ge at 2.70 Å and 4 Te at 2.92 to 3.29 Å, and one Ge atom has moved 2.6 Å away from it.", "No run was made at a charge of 0, so a deeper state there isn't ruled out. No run was made at a negative charge, since the search stops where PBEsol shows no level of the defect's own for more electrons, so such a state isn't ruled out. That near the valence-band top, and at so high a charge, (+3/+1) may not lie in the gap at all, given the error of the correction for the cell's size. The search stops at a charge of +3, though the defect has more electrons to lose. So a level may be missing where the Fermi level is low. At charges of +3 and +1, eight of the structures began with this Sb exchanged with a nearby Ge, or in a further void, between cations. Low-lying results were relaxed at neighbouring charges too. The promising ones were relaxed with r²SCAN+rVV10 too, and were to count only where they lay over 0.05 eV below the best other structure. In VASP's runs with r²SCAN+rVV10, those led to a lower structure than the rest of the search did, by 0.30 eV at +3, 0.19 eV at +2 and 0.20 eV at +1. At +3, +2 and +1 the hybrid was run both on the best of those structures and on the best other one, and took the lower by its own energies. At +3, +2 and +1 this Sb has taken the place of one Ge, and lies 0.31 to 0.34 Å from that site. So the defect is there really Sb on Ge's site, with an interstitial Ge 2.70 to 3.20 Å away. At +3 that Ge has 6 Te at 2.92 to 2.96 Å and 2 Sb at 3.20 to 3.43 Å. No barrier between the forms was calculated, so a higher one may persist, with other levels. With a shallow or a trapped carrier, the defect keeps the form that it has at the charge which binds that carrier. The distortions that might trap a carrier at +3 were sought only on the Sb and the atoms nearest it, which needn't include the displaced Ge. Once this Sb has the site of one Ge, and that atom lies about 4.7 Å away or more, the two are taken as separate defects, and aren't counted here. Those may together cost less.", "The remaining notes are on the crystal's structure and ground state.", "Another structure of this formula, one from Alexandria in space group R-3m, lies 7 meV per atom below the crystal."]}, "run_times": {"this_property": ["Our DFT code, r²SCAN single point, 2 runs (7 atoms): 5 s (49 k-points) and 8 s (196 k-points) on 4 vCPUs (AMD EPYC 9R45).", "Our DFT code, r²SCAN single point with band energies, 4 runs (7 atoms): from 6 s (121 k-points, bands at 3 k-points) to 14 s (121 k-points, bands at 88 k-points) on 4 vCPUs, summing to 39 s.", "Our DFT code, HSE06 single point with band energies, 2 runs (7 atoms, 100 k-points, bands at 3 k-points): 74 to 80 s each on 16 vCPUs (AMD EPYC).", "Our DFT code, r²SCAN DFPT permittivity and Born charges with their ground state (7 atoms, 49 k-points): 4.8 min on 4 vCPUs (Intel Xeon 6975P-C).", "Our DFT code, r²SCAN DFPT Γ-point phonons with their ground state (7 atoms, 49 k-points): 14 min on 4 vCPUs (AMD EPYC 9R45).", "pydefect, finite-size charge corrections, 40 runs: 2 to 4 s each on 4 vCPUs, summing to 1.7 min.", "Our DFT code, HSE06 single point of the perfect supercell for the step to the valence-band top (49 atoms, 1 k-point): 34 s on 16 vCPUs (Intel Xeon).", "Our DFT code, HSE06 single point with band edges for the step to the valence-band top (7 atoms, 98 k-points): 71 s on 16 vCPUs (Intel Xeon).", "Its runs, timed or not, include those on the perfect crystal, and the semilocal search for the defect's structures."]}}